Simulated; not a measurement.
{"formula": "MgAs2", "space_group": "I4_122", "property": "point defect", "of": {"defect": "As vacancy"}, "method": {"name": "HSE06 supercell at one k-point, with the atoms held where r²SCAN left them after a search in PBEsol, and corrected for its size", "program": "VASP 6.6.1, with our DFT code for the band gap and the permittivities, and pydefect 0.10.1 for the correction"}, "notes": ["Charges from +3 to −3 were calculated, in a supercell of 48 atoms whose images lie 11.2 Å apart. There, at one mean-value k-point, away from Γ, VASP relaxed 26 defect structures with PBEsol, and then, with r²SCAN, the best at each charge that the defect held. A relaxation stops, often at its first step in the second functional, once it is predicted to gain under 4 meV more in the first or 8 meV in the second, and that gain is counted. One that runs out of steps may have up to 50 meV left. The size correction (after Kumagai and Oba) uses a static permittivity of 12.4 to 14.0 by axis.", "Only the nearest neighbours are listed, so longer bonds may be left out.", "The remaining notes are on the crystal's structure and ground state.", "The gap in r²SCAN is typically 20 to 30% too narrow, by our tests."], "caution": "The crystal's structure or ground state is in some doubt; see the notes after the results.", "values": {"host_band_gap_eV": 1.49, "stable_charges": [1, -1], "transition_levels": [{"charges": "+1/-1", "above_valence_band_eV": 1.12, "below_conduction_band_eV": 0.37}]}, "structure": {"cell": {"a": 7.945, "c": 4.602}, "sites": [["Mg", "4a", 0, 0, 0], ["As", "8f", 0.4432, 0.25, 0.125]], "relaxed_in": "r²SCAN", "starting_structure": "a calculated one from the Alexandria database"}, "ground_state": {"method": "r²SCAN", "program": "our DFT code", "energy_above_hull_meV_per_atom": 46, "magnetic_order": "none"}, "notes_on_the_results": {"notes": ["VASP then ran HSE06 on five of the defect's structures and on the perfect cell, with the atoms held. Those are the states that were stable in r²SCAN or might become so, and the hybrid hasn't tested any other charge. The valence-band top is the perfect cell's highest level, moved by r²SCAN's step from its k-point to the true top, and the gap of 1.5 eV is HSE06's by our DFT code.", "As the Fermi level rises through the gap, the defect's charge goes from +1 to −1. (+1/−1) lies 1.12 eV above the valence-band top and 0.37 eV below the conduction-band bottom. It takes more than one electron at once (negative U), and there the charge 0 lies 0.24 eV higher.", "Counting from the valence-band top, the study from r²SCAN's energies, in the same gap, has (+1/−1) at 1.04 eV.", "At a charge of +1, one As atom nearby moves 1.8 Å, to lie between two empty sites, and then has 2 As at 2.48 to 2.56 Å and 2 Mg at 2.73 to 2.87 Å. At a charge of −1, one As atom nearby moves 2.0 Å, into the empty site (so that the vacancy is then on that atom's site), and then has 1 As at 2.51 Å and 4 Mg at 2.59 to 3.03 Å.", "The remaining notes are on the crystal's structure and ground state.", "Only estimates put some other structures of this formula higher, so one may still be lower. They rest on stored DFT results in our DFT code's r²SCAN+rVV10, shifted by a fit to the scale of our DFT code's r²SCAN. Only the shift depends on structures that a learned potential relaxed."], "on_the_method": {"known_error": "This sort of defect wasn't checked systematically, but donors' levels deeper than 0.1 eV were 0.3 eV from measured ones on average, and anion vacancies' 0.5 eV."}}, "run_times": {"this_property": ["Our DFT code, r²SCAN single point (6 atoms, 81 k-points): 4 s on 4 vCPUs (AMD EPYC 9R45).", "Our DFT code, HSE06 single point with band energies (6 atoms, 6×6×6 k-mesh, bands at 2 k-points): 69 s on 16 vCPUs (Intel Xeon).", "Our DFT code, r²SCAN single point with band energies (6 atoms, 192 k-points, bands at 4 k-points): 9 s on 4 vCPUs (Intel Xeon 6975P-C).", "Our DFT code, r²SCAN DFPT Γ-point phonons, permittivity and Born charges with their ground state (6 atoms, 160 k-points, 640-point k-mesh for the density and further k-points of its own for the field's response): 35 s on 16 vCPUs (AMD EPYC).", "pydefect, finite-size charge corrections, 34 runs: 2 to 3 s each on 4 vCPUs, summing to 72 s.", "Its runs, timed or not, include those on the perfect crystal, and the semilocal search for the defect's structures."]}}